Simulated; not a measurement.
{"series": "Ions by the loss of OH from SnCl₃₋ₙ(OH)ₙ, in the gas", "what_changes": "the number of Cl ligands that OH replaces, n", "about": "These values are gathered from the members' own records, and the series may have further members that aren't given here. A pair of members is compared in the methods that have both. The methods disagree on it if two put it in opposite orders, each by more than any stated margin, and it's otherwise too close to tell if one is within that margin. Signs are counted likewise. A percentage is null where the mean size is within the margin. Agreement between methods doesn't show that they're right.", "quantities": [{"quantity": "the threshold at 0 K of dissociative attachment, with the electron on what is lost, in eV", "methods_and_checks": ["A threshold is the least energy that an electron has to bring for the parts at rest, with no barrier or resonance calculated, and a negative one means that the step gives out energy. Single points in PySCF, in a triple-zeta basis with diffuse functions (quadruple zeta for CCSD(T)), on ωB97X-D3(BJ) structures, with a shared spin–orbit shift and, unless the value is vertical, zero-point energy. A member may never have been made. Each ion has the lowest form that any start reached. Other isomers weren't searched for, and may lie lower. Thresholds of attachment aren't checked against measurements."], "members": [{"member": "e⁻ + SnCl2(OH) → SnCl2 + OH⁻", "ωB97M-V": 0.13, "PBE0-D3(BJ)": 0.24, "r²SCAN-D4": 0.33, "B2GP-PLYP-D3(BJ)": 0.03, "CCSD(T)": 0.06}, {"member": "e⁻ + SnCl(OH)2 → SnCl(OH) + OH⁻", "ωB97M-V": 0.04, "PBE0-D3(BJ)": 0.18, "r²SCAN-D4": 0.26, "B2GP-PLYP-D3(BJ)": -0.05, "CCSD(T)": -0.02}, {"member": "e⁻ + Sn(OH)3 → Sn(OH)2 + OH⁻", "ωB97M-V": 0.06, "PBE0-D3(BJ)": 0.2, "r²SCAN-D4": 0.26, "B2GP-PLYP-D3(BJ)": -0.04, "CCSD(T)": -0.01}], "agreement": {"margin": 0.05, "all methods": {"on_each_member's_sign": {"agree": 0, "disagree": 0, "too_close_to_tell": 3}, "on_each_pair's_order": {"agree": 1, "disagree": 0, "too_close_to_tell": 2}}, "PBE0-D3(BJ) against ωB97M-V": {"on_each_member's_sign": {"agree": 2, "disagree": 0, "too_close_to_tell": 1}, "on_each_pair's_order": {"agree": 1, "disagree": 0, "too_close_to_tell": 2}, "mean_difference": 0.13, "mean_absolute_difference_as_percent_of_the_mean_size": 169.6, "mean_absolute_difference_in_changes_between_members_as_percent_of_their_mean_size": 33.3}, "r²SCAN-D4 against ωB97M-V": {"on_each_member's_sign": {"agree": 2, "disagree": 0, "too_close_to_tell": 1}, "on_each_pair's_order": {"agree": 2, "disagree": 0, "too_close_to_tell": 1}, "mean_difference": 0.207, "mean_absolute_difference_as_percent_of_the_mean_size": 269.6, "mean_absolute_difference_in_changes_between_members_as_percent_of_their_mean_size": 22.2}, "B2GP-PLYP-D3(BJ) against ωB97M-V": {"on_each_member's_sign": {"agree": 0, "disagree": 0, "too_close_to_tell": 3}, "on_each_pair's_order": {"agree": 2, "disagree": 0, "too_close_to_tell": 1}, "mean_difference": -0.0967, "mean_absolute_difference_as_percent_of_the_mean_size": 126.1, "mean_absolute_difference_in_changes_between_members_as_percent_of_their_mean_size": 11.1}, "CCSD(T) against ωB97M-V": {"on_each_member's_sign": {"agree": 1, "disagree": 0, "too_close_to_tell": 2}, "on_each_pair's_order": {"agree": 2, "disagree": 0, "too_close_to_tell": 1}, "mean_difference": -0.0667, "mean_absolute_difference_as_percent_of_the_mean_size": 87.0, "mean_absolute_difference_in_changes_between_members_as_percent_of_their_mean_size": 11.1}}}, {"quantity": "the threshold at 0 K of dissociative ionisation, in eV", "methods_and_checks": ["A threshold is the least energy that an electron has to bring for the parts at rest, with no barrier or resonance calculated, and a negative one means that the step gives out energy. Single points in PySCF, in a triple-zeta basis with diffuse functions (quadruple zeta for CCSD(T)), on ωB97X-D3(BJ) structures, with a shared spin–orbit shift and, unless the value is vertical, zero-point energy. A member may never have been made. Each ion has the lowest form that any start reached. Other isomers weren't searched for, and may lie lower. The check that follows covers only the members that are marked as within it. On 16 measured thresholds of dissociative ionisation (of halomethanes, three hydrides and three carbonyls), ωB97M-V is off by a mean of 0.25 eV (2.1%), which passes the limit of 3% that was set beforehand, as do its trends."], "members": [{"member": "e⁻ + SnCl2(OH) → SnCl2⁺ + OH + 2 e⁻", "ωB97M-V": 11.78, "PBE0-D3(BJ)": 11.67, "r²SCAN-D4": 11.76, "B2GP-PLYP-D3(BJ)": 11.74, "CCSD(T)": 11.85}, {"member": "e⁻ + SnCl(OH)2 → SnCl(OH)⁺ + OH + 2 e⁻", "ωB97M-V": 11.52, "PBE0-D3(BJ)": 11.41, "r²SCAN-D4": 11.48, "B2GP-PLYP-D3(BJ)": 11.49, "CCSD(T)": 11.61}, {"member": "e⁻ + Sn(OH)3 → Sn(OH)2⁺ + OH + 2 e⁻", "ωB97M-V": 11.24, "PBE0-D3(BJ)": 11.1, "r²SCAN-D4": 11.14, "B2GP-PLYP-D3(BJ)": 11.2, "CCSD(T)": 11.34}], "agreement": {"margin": 0.05, "all methods": {"on_each_member's_sign": {"agree": 3, "disagree": 0}, "on_each_pair's_order": {"agree": 3, "disagree": 0}}, "PBE0-D3(BJ) against ωB97M-V": {"on_each_member's_sign": {"agree": 3, "disagree": 0}, "on_each_pair's_order": {"agree": 3, "disagree": 0}, "mean_difference": -0.12, "mean_absolute_difference_as_percent_of_the_mean_size": 1.0, "mean_absolute_difference_in_changes_between_members_as_percent_of_their_mean_size": 5.6}, "r²SCAN-D4 against ωB97M-V": {"on_each_member's_sign": {"agree": 3, "disagree": 0}, "on_each_pair's_order": {"agree": 3, "disagree": 0}, "mean_difference": -0.0533, "mean_absolute_difference_as_percent_of_the_mean_size": 0.5, "mean_absolute_difference_in_changes_between_members_as_percent_of_their_mean_size": 14.8}, "B2GP-PLYP-D3(BJ) against ωB97M-V": {"on_each_member's_sign": {"agree": 3, "disagree": 0}, "on_each_pair's_order": {"agree": 3, "disagree": 0}, "mean_difference": -0.0367, "mean_absolute_difference_as_percent_of_the_mean_size": 0.3, "mean_absolute_difference_in_changes_between_members_as_percent_of_their_mean_size": 1.9}, "CCSD(T) against ωB97M-V": {"on_each_member's_sign": {"agree": 3, "disagree": 0}, "on_each_pair's_order": {"agree": 3, "disagree": 0}, "mean_difference": 0.0867, "mean_absolute_difference_as_percent_of_the_mean_size": 0.8, "mean_absolute_difference_in_changes_between_members_as_percent_of_their_mean_size": 5.6}}}, {"quantity": "the threshold at 0 K of dissociative attachment, with the electron on what remains, in eV", "methods_and_checks": ["A threshold is the least energy that an electron has to bring for the parts at rest, with no barrier or resonance calculated, and a negative one means that the step gives out energy. Single points in PySCF, in a triple-zeta basis with diffuse functions (quadruple zeta for CCSD(T)), on ωB97X-D3(BJ) structures, with a shared spin–orbit shift and, unless the value is vertical, zero-point energy. A member may never have been made. Each ion has the lowest form that any start reached. Other isomers weren't searched for, and may lie lower. Thresholds of attachment aren't checked against measurements."], "members": [{"member": "e⁻ + SnCl2(OH) → SnCl2⁻ + OH", "ωB97M-V": 0.24, "PBE0-D3(BJ)": 0.21, "r²SCAN-D4": 0.29, "B2GP-PLYP-D3(BJ)": 0.2, "CCSD(T)": 0.26}, {"member": "e⁻ + SnCl(OH)2 → SnCl(OH)⁻ + OH", "ωB97M-V": 0.69, "PBE0-D3(BJ)": 0.67, "r²SCAN-D4": 0.75, "B2GP-PLYP-D3(BJ)": 0.67, "CCSD(T)": 0.71}, {"member": "e⁻ + Sn(OH)3 → Sn(OH)2⁻ + OH", "ωB97M-V": 1.25, "PBE0-D3(BJ)": 1.21, "r²SCAN-D4": 1.27, "B2GP-PLYP-D3(BJ)": 1.22, "CCSD(T)": 1.25}], "agreement": {"margin": 0.05, "all methods": {"on_each_member's_sign": {"agree": 3, "disagree": 0}, "on_each_pair's_order": {"agree": 3, "disagree": 0}}, "PBE0-D3(BJ) against ωB97M-V": {"on_each_member's_sign": {"agree": 3, "disagree": 0}, "on_each_pair's_order": {"agree": 3, "disagree": 0}, "mean_difference": -0.03, "mean_absolute_difference_as_percent_of_the_mean_size": 4.1, "mean_absolute_difference_in_changes_between_members_as_percent_of_their_mean_size": 2.0}, "r²SCAN-D4 against ωB97M-V": {"on_each_member's_sign": {"agree": 3, "disagree": 0}, "on_each_pair's_order": {"agree": 3, "disagree": 0}, "mean_difference": 0.0433, "mean_absolute_difference_as_percent_of_the_mean_size": 6.0, "mean_absolute_difference_in_changes_between_members_as_percent_of_their_mean_size": 4.0}, "B2GP-PLYP-D3(BJ) against ωB97M-V": {"on_each_member's_sign": {"agree": 3, "disagree": 0}, "on_each_pair's_order": {"agree": 3, "disagree": 0}, "mean_difference": -0.03, "mean_absolute_difference_as_percent_of_the_mean_size": 4.1, "mean_absolute_difference_in_changes_between_members_as_percent_of_their_mean_size": 2.0}, "CCSD(T) against ωB97M-V": {"on_each_member's_sign": {"agree": 3, "disagree": 0}, "on_each_pair's_order": {"agree": 3, "disagree": 0}, "mean_difference": 0.0133, "mean_absolute_difference_as_percent_of_the_mean_size": 1.8, "mean_absolute_difference_in_changes_between_members_as_percent_of_their_mean_size": 2.0}}}]}